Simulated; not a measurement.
{"formula": "Sr8Bi4OF2", "space_group": "I4/mmm", "property": "surface energy and band edges", "of": {"face": "(1 0 3)", "terminations": ["SrO, with Sr at 0.09 Å beneath it as cut", "Sr, with F at 0.76 Å beneath it as cut"]}, "method": {"name": "r²SCAN+rVV10 on a slab, with HSE06 for the band edges that are marked so", "program": "dft", "known_error": "In our tests on ten faces, ionisation energies were on average 0.4 eV off in HSE06 and 0.8 in r²SCAN, and up to 1.1 and 1.7 too low (MgO), and seven faces' affinities 0.3 and 0.4 eV off on average, and up to 0.9 and 1.2; the surface energy is untested."}, "notes": ["The band edges are the crystal's own, and leave out the face's states in the gap, which either side may hold.", "The cut parts a slightly buckled plane of atoms, and a face that ends in the whole plane can have very different values.", "The slab's two sides differ, so its energy and stress are their means, and any pair of numbers is in the order of the terminations.", "The slab is bare and stoichiometric. A learned potential (PET-OMat) chose its cut and starting positions, from which r²SCAN+rVV10 relaxed it, with its middle held. A reconstruction may have been missed.", "The remaining notes are on the crystal's structure and ground state.", "Without spin–orbit coupling, the gap in r²SCAN+rVV10 of a compound of Pb, Bi or Po can be far wider than the real one, as it is in PbTe and Bi₂Te₃.", "With spin–orbit coupling a gap in r²SCAN+rVV10 is usually too narrow, so it needn't be nearer the real one than the gap without."], "caution": "Some of these results are doubtful; see the notes after them.", "structure": {"cell": {"a": 4.954, "c": 36.17}, "sites": [["Sr", "4c", 0, 0.5, 0], ["Sr", "4d", 0, 0.5, 0.25], ["Sr", "4e", 0, 0, 0.0823], ["Sr", "4e", 0, 0, 0.34], ["Bi", "4e", 0, 0, 0.1778], ["Bi", "4e", 0, 0, 0.4328], ["O", "2a", 0, 0, 0], ["F", "4e", 0, 0, 0.2711]], "relaxed_in": "r²SCAN+rVV10", "starting_structure": "a calculated one, made by putting other elements into a structure from the Materials Project or the Crystallography Open Database and relaxing it with the learned potential PET-OMat", "slab": {"atoms": 75, "thickness_A": 22.9, "surface_cell": {"a": 4.95, "b": 19.71, "gamma": 97.2}}}, "values": {"mean_surface_energy_J_per_m2": 0.79, "ionisation_energy_eV": [2.3, 2.5], "electron_affinity_eV": [1.06, 1.25], "ionisation_energy_hse06_eV": [2.34, 2.54], "electron_affinity_hse06_eV": [0.9, 1.11], "filled_surface_states_above_valence_top_eV": 0.23, "empty_surface_states_below_conduction_bottom_eV": 0.43, "mean_tensile_surface_stress_averaged_over_directions_N_per_m": 0.1, "outer_atoms_move_out_from_slab_middle_A": [{"Sr": 0.04, "O": -0.27}, {"Sr": -0.5}]}, "ground_state": {"method": "r²SCAN+rVV10", "program": "dft", "energy_above_hull_meV_per_atom": 18, "magnetic_order": "none"}, "notes_on_the_results": {"notes": ["The lowest of the face's empty states lies only 1.49 eV under the lower of the two vacuum levels. If it's on that side, it may reach well outside the face.", "The cut breaks 12.4 Sr–Bi (3.47 to 3.60 Å), 4.1 Sr–F (2.49 to 2.59 Å) and 2.1 Sr–O (2.48 to 2.98 Å) bonds per nm², for the two new faces together.", "The values leave out spin–orbit coupling, which takes the crystal's gap from 1.24 to 0.73 eV, and can move both band edges.", "Another cut of this face gives 0.79 J/m²."]}, "run_times": {"this_property": ["The learned potential PET-OMat, first guess at the structure, which DFT may not use (15 atoms): 14 s on 4 vCPUs (AMD EPYC).", "The learned potential PET-OMat, screening and relaxations of candidate slabs, 4 runs: from 1.8 min (at most 128 atoms, 1 face) to 11 min (at most 128 atoms, 13 faces) on 16 vCPUs, summing to 17 min.", "r²SCAN+rVV10 single point, 22 runs: from 12 s (30 atoms, 36 k-points, cell with vacuum) to 11 min (75 atoms, 33 k-points, cell with vacuum) on 16 vCPUs, summing to 53 min.", "r²SCAN+rVV10 single point, 8 runs (15 atoms): from 36 s (50 k-points) to 4.6 min (96 k-points) on 4 vCPUs (Intel Xeon), summing to 15 min.", "r²SCAN+rVV10 relaxation in a fixed cell, 10 runs (cell with vacuum): from 7 s (15 atoms, 16 k-points, 6 steps) to 7.2 min (150 atoms, 5 k-points, 5 steps) on 16 vCPUs, summing to 30 min.", "r²SCAN+rVV10 single point with band energies, 5 runs (cell with vacuum): from 51 s (30 atoms, 36 k-points, bands at 17 k-points) to 29 min (150 atoms, 6 k-points, bands at 13 k-points) on 16 vCPUs, summing to 50 min.", "r²SCAN+rVV10 single point with band energies, 2 runs (15 atoms, bands at 1 k-point): 18 s (25 k-points) and 22 s (49 k-points) on 4 vCPUs (Intel Xeon).", "HSE06 single point with band energies (15 atoms, 49 k-points, bands at 3 k-points): 51 s on 16 vCPUs (AMD EPYC).", "HSE06 single point, 5 runs (cell with vacuum): from 38 s (15 atoms, 16 k-points) to 27 min (90 atoms, 4 k-points) on 16 vCPUs, summing to 56 min.", "Together these used 56 vCPU-hours.", "These runs were for 5 cuts of its faces together."]}}